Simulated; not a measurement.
{"formula": "MgZnPbAs2", "space_group": "P3m1", "property": "refractive index and optical absorption", "method": {"name": "r²SCAN by independent particles, moved to HSE06's gap, without excitons, local fields, phonons or spin–orbit coupling", "program": "dft", "known_error": "In our test on PbTe, whose gap spin–orbit coupling nearly closes, this method falsely made it a solar cell of 28% efficiency."}, "notes": ["If p, d or f levels of Pb form a band edge, spin–orbit coupling mixes them, which can brighten a weak or forbidden transition, though not one that parity forbids.", "The remaining notes are on the crystal's structure and ground state.", "Without spin–orbit coupling, the gap in r²SCAN of a compound of Pb, Bi or Po can be far wider than the real one, as it is in PbTe and Bi₂Te₃.", "With spin–orbit coupling a gap in r²SCAN is usually too narrow, so it needn't be nearer the real one than the gap without."], "caution": "Some of these results are doubtful; see the notes after them.", "values": {"refractive_index_at_long_wavelengths": 4.26, "electronic_permittivity": 18.1, "refractive_index_at_589_nm": 5.38, "refractive_index_at_589_nm_by_polarisation": {"across c": 5.37, "along c": 5.41}, "birefringence_at_long_wavelengths": 0.079, "birefringence_at_589_nm": 0.039, "abbe_number": null, "onset_of_direct_absorption_at_1_per_μm_eV": 1.06, "onset_above_band_gap_eV": 0.71, "onset_of_direct_absorption_at_10_per_μm_eV": 1.7, "direct_absorption_at_589_nm_per_μm": 41, "efficiency_of_an_ideal_solar_cell_0.5_μm_thick_by_direct_absorption_percent": 5.0}, "structure": {"cell": {"a": 4.295, "c": 7.28}, "sites": [["Mg", "1a", 0, 0, 0], ["Zn", "1b", "1/3", "2/3", 0.2573], ["Pb", "1c", "2/3", "1/3", 0.6282], ["As", "1a", 0, 0, 0.3606], ["As", "1b", "1/3", "2/3", 0.8854]], "relaxed_in": "r²SCAN", "starting_structure": "a calculated one from the Open Quantum Materials Database"}, "ground_state": {"method": "r²SCAN", "program": "dft", "energy_above_hull_meV_per_atom": 7, "magnetic_order": "none"}, "notes_on_the_results": {"notes": ["Spin–orbit coupling takes much of HSE06's gap, so this spectrum, which lacks it, may be far from the real one.", "Every transition is moved up by 0.13 eV, which makes the least direct gap 0.49 eV, as in HSE06. The band gap in HSE06 is 0.35 eV, and without phonons nothing is absorbed between the two.", "The transition across r²SCAN's least direct gap, at A, is weak: its Kane energy 2|p|²/m is 0.88 eV, as a mean over polarisations (0.00 across c and 2.6 along c). The first transition at that point whose mean Kane energy is 1 eV or more lies 0.86 eV higher.", "Direct absorption that is under 1 per μm, but can still matter in a thick piece, begins at the least direct gap of 0.49 eV.", "The polarisations' onsets lie close together: their spread, from where one reaches 1 per μm to where all do, is 0.01 eV.", "Up to 7 eV, the mean ε₂, smoothed by 0.1 eV, has a peak of 41 at 2.8 eV.", "Light of 589 nm lies above the direct gap, so the index there is the real part of a complex one, which we haven't tested and which can change fast with the wavelength. The mean index doesn't rise from 656 nm to 486, where it is 5.92 and 5.31, so it has no Abbe number.", "Sunlight (AM1.5G) offers 67.8 mA/cm² above the band gap of 0.35 eV, of which a film 500 nm thick on a mirror, with no reflection at its front, absorbs 50.4 by direct transitions. With only the radiative loss of a perfect absorber with that gap, a film's efficiency would be 5.0%.", "Spin–orbit coupling, which is left out, leaves little or no band gap, and may move the onsets too. A solar cell's efficiency could be far from this one.", "The onsets share the error of HSE06's gap. In our tests on 27 semiconductors to which it gave under 1 eV, HSE06 missed the measured gap by 0.2 eV on average."]}, "run_times": {"this_property": ["HSE06 single point with band energies, 3 runs (5 atoms, 196 k-points): from 22 s (bands at 1 k-point) to 65 s (bands at 4 k-points) on 16 vCPUs (Intel Xeon), summing to 2.5 min.", "r²SCAN single point with independent-particle optics (5 atoms, 320 k-points, 56 bands, k·p interpolation between the k-points): 43 s on 4 vCPUs (Intel Xeon).", "r²SCAN single point with independent-particle optics (5 atoms, 320 k-points, 1 k-point for the optics, 7 empty bands): 18 s on 4 vCPUs (Intel Xeon).", "Together these used 43 vCPU-minutes."]}}